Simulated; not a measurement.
{"property": "adsorption energy", "adsorbate": "SO2", "adsorbate_name": "sulfur dioxide", "adsorbate_formula": "O2S", "surface": "bare Rh(111)", "series": ["Adsorption of SO2 on the close-packed faces of bare metals, changing the metal"], "definition": "The energy of the slab with one adsorbate, less those of the relaxed clean slab and the free adsorbate, so that a negative one means binding. It has no zero-point, thermal or spin–orbit term.", "method": "Plane-wave PAW DFT, with a dipole correction and Gaussian smearing of 0.2 eV, extrapolated to none. r²SCAN+rVV10 relaxed the slabs at a cutoff of 570 eV with a shifted 2×2 mesh, and their energies are single points with a Γ-centred 3×3 mesh. rev-vdW-DF2 and vdW-DF2 each relaxed the lowest structure and its references again, with no search of its own (so a looser form may be lower in it) and with the slab scaled to its own lattice, at 510 eV (570 for vdW-DF2). The free adsorbate is in a box, at Γ with 0.01 eV of smearing. The DFT code's cutoffs are the middle of a smooth edge, and its single points have its search for lower electronic states. The slab's runs have no spin, though r²SCAN+rVV10 would lower the clean one's free energy at this smearing by 0.10 eV by making it magnetic, which is probably an artefact.", "slab": "The slab was cut from the bulk crystal, with 4 atomic layers. The lowest 2 are held at the bulk's places. Its cell has 64 Rh, and one adsorbate on one side, which is 1.01 per nm².", "search": "The learned potential PET-MAD with D3 and another learned potential proposed poses from 208 starts and 24 further moves. DFT took a few steps in 10 trials, and went on to relax 4. The search was for the whole molecule, and didn't look for its reactions, whose products may lie much lower. Starts were put in contact, so a barrier may lie between the gas and a structure here.", "known_errors": "Against 16 measured energies of NH₃ and small organic molecules on Cu, Ag, Au and Pt, r²SCAN+rVV10 failed our check. It missed them by 0.22 eV on average (31% of their mean), always binding too strongly, and changes between like cases by 0.22 eV (42%). The other methods' errors in the energies were 11% in rev-vdW-DF2, 34% in vdW-DF2 and 55% in RPBE (4 cases). Against the RPA on its own structures, on Cu, Ru, Mo and TiN, r²SCAN+rVV10 bound molecules more strongly by 0.42 eV on average (44%, in 38 cases), and atoms and radicals by 0.45 eV (12%, in 17). rev-vdW-DF2 did so by 21% and 13%. In 70 random cases, two searches that were at least as thorough as this one differed by over 0.05 eV in five (by up to 1.2 eV, or about 50%), and in a sixth only one of them found a minimum with the molecule whole. So a lower structure is missed in a few per cent or more. In 25 cases, 1.3 to 2 times the area moved the energy by 0.02 eV on average (1%), and 0.19 at most. On ten metallic faces two more held layers moved CO's and O's energies by 0.06 eV on average (2%), and by 0.13 at most.", "adsorption_energy_eV": {"r²SCAN+rVV10": -2.31, "rev-vdW-DF2": -1.88, "vdW-DF2": -1.13}, "agreement": "The 3 functionals agree on the sign. They span 1.18 eV, or 51% of r²SCAN+rVV10's value.", "log10_of_the_desorption_rate_per_s": {"about": "Only an estimate, which takes the binding energy for the barrier. Its prefactor of 1e16 per second is assumed, and could be off by two or three powers of ten. Each 0.1 eV of error in the energy is about another, and r²SCAN+rVV10 mostly binds too strongly, so the true rate is probably higher, and may lie outside the range. A reaction may come first.", "150 °C": {"r²SCAN+rVV10": -12, "range_over_the_functionals": [-12, 3]}, "300 °C": {"r²SCAN+rVV10": -4, "range_over_the_functionals": [-4, 6]}}, "in_r²SCAN+rVV10": {"geometry": {"about": "A bond here is a distance within 0.4 Å of the sum of two covalent radii, or 0.3 Å with H.", "binding": "Its S is bonded to 2 Rh of the surface; 1 of its O is bonded to 1 Rh of the surface.", "bonds_to_the_surface": {"adsorbate S (which had bonds to 2 O) to surface Rh": {"ang": [2.22, 2.23], "bond_index_ICOBI": [0.51, 0.5]}, "adsorbate O (which had bonds to 1 S) to surface Rh": {"ang": [2.14], "bond_index_ICOBI": [0.3]}}, "height_of_its_lowest_S_over_the_outermost_Rh_ang": 1.81, "its_most_changed_bonds_free_and_adsorbed_ang": {"S–O": [[1.437, 1.528], [1.437, 1.447]]}, "angles_free_and_adsorbed_deg": {"at its bonded S": [[119.1], [112.8]]}, "largest_move_in_the_slab_but_for_H_ang": {"Rh": 0.11}, "shortest_distance_to_its_periodic_images_ang": 8.84}, "parts_of_the_energy_eV": {"straining_the_slab": 0.15, "straining_the_adsorbate": 0.27, "joining_the_two_in_those_shapes": -2.73}, "rVV10's_term_within_the_whole_eV": -0.31, "bader_charges_e": {"net_on_the_adsorbate's_atoms": -0.45, "at_its_closest_bonds_before_and_after": {"adsorbate S (which had bonds to 2 O)": [2.46, 1.98], "adsorbate O (which had bonds to 1 S)": [-1.23, -1.18], "surface Rh": [-0.06, 0.0]}}, "dipole_of_the_free_adsorbate_debye": 1.56, "work_function_clean_and_covered_eV": [5.23, 5.88], "d_band_centre_of_the_clean_site_from_the_fermi_level_eV": {"Rh": -1.91}, "vibrations": {"about": "Harmonic and unscaled. The slab is fixed but for atoms bonded to the adsorbate (unless 6.5 or more times as heavy as their partner), so some modes are partly the slab's. The zero-point change is with all of it fixed. The adsorbed list has only modes with over 12% of their kinetic energy on the adsorbate. Modes against the surface are rough, and those under 100 cm⁻¹ aren't listed.", "free_per_cm": [1369, 1166, 519], "adsorbed_per_cm": [1231, 893, 529, 321, 313, 232, 217, 210, 175, 172, 159, 138, 121], "change_of_zero_point_energy_on_adsorption_eV": 0.05}, "other_relaxed_structures": [{"binding": "Its S is bonded to 1 Rh of the surface; 2 of its O are each bonded to 1 Rh of the surface.", "closest_bonds": ["adsorbate S (which had bonds to 2 O) to surface Rh, 2.25 Å", "adsorbate O (which had bonds to 1 S) to surface Rh, 2.08 Å"], "energy_from_the_same_zero_eV": -2.24}], "structure": {"about": "In Å, from the slab's nearest atom, with z along the outward normal.", "cell_ang": [[10.714, 0.0, 0.0], [-5.357, 9.279, 0.0], [0.0, 0.0, 23.0]], "adsorbate": ["O 0.49 0.29 2.06", "S 1.79 1.03 1.77", "O 2.48 1.44 2.98"], "nearest_atoms_of_the_slab": ["Rh 0.00 0.00 0.00", "Rh 1.38 2.38 0.05", "Rh 2.76 0.00 0.05", "Rh 4.10 2.36 -0.06", "Rh -1.32 2.36 -0.06", "Rh 1.39 -2.32 -0.06", "Rh -2.65 0.02 -0.06", "Rh -1.30 -2.31 -0.06", "Rh 1.40 0.80 -2.21", "Rh 2.73 4.67 -0.05"]}}, "as_the_other_functionals_relaxed_it": {"rev-vdW-DF2": {"lattice_longer_by_percent": 0.6, "bond_from_its_S_to_Rh_ang": 2.25}, "vdW-DF2": {"lattice_longer_by_percent": 4.3, "bond_from_its_S_to_Rh_ang": 2.33}}, "orbital_levels_from_the_vacuum_eV": {"about": "An empty level within 1.2 eV of the vacuum is left out.", "r²SCAN+rVV10": {"free_adsorbate": {"highest_filled": -8.32, "lowest_empty": -4.34}}}, "runs_below": "They are those on the slab with its adsorbate, and any that ran out of memory. The references' had like inputs, and are left out with their warnings. The first steps were stopped after six on purpose, which the DFT code can call a failure.", "run_times": ["relaxations with a learned potential, and not DFT (67 atoms): 13 s on one shared H100.", "search for poses with the learned potential PET-MAD-S 1.6.0 and D3 (67 atoms): 699 s on 16 vCPUs (AMD EPYC).", "r²SCAN+rVV10 first steps from several poses in the DFT code, 3 runs (67 atoms): 465 to 813 s each on 8 vCPUs (AMD EPYC).", "r²SCAN+rVV10 relaxation, 3 runs (67 atoms): 104 to 348 s each on 8 vCPUs (AMD EPYC, Intel Xeon).", "r²SCAN+rVV10 forces at displaced structures, for vibrations, in the DFT code (67 atoms): 6,062 s on 8 vCPUs (Intel Xeon).", "r²SCAN+rVV10 single point, 2 runs (67 atoms): 520 to 529 s each on 8 vCPUs (AMD EPYC).", "rev-vdW-DF2 relaxation (67 atoms): 178 s on 8 vCPUs (Intel Xeon).", "rev-vdW-DF2 single point (67 atoms): 103 s on 8 vCPUs (Intel Xeon).", "vdW-DF2 relaxation (67 atoms): 137 s on 8 vCPUs (AMD EPYC).", "vdW-DF2 single point (67 atoms): 69 s on 8 vCPUs (AMD EPYC)."]}